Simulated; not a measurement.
{"formula": "LiHoSe2", "space_group": "R-3m", "property": "refractive index and optical absorption", "method": {"name": "r²SCAN by independent particles, moved to HSE06's gap, without excitons, local fields, phonons or spin–orbit coupling", "program": "our DFT code"}, "notes": ["The 4f electrons of Ho are held in the core, so every transition from or to them is missing, and the real crystal can absorb light below these onsets.", "The onsets share the error of HSE06's gap. In our tests on six semiconductors with 4f electrons in the core, HSE06's gap was narrower than the measured one, mostly an edge of absorption, by 0.35 eV on average and by up to 0.6.", "Coordinates of k are in the reciprocal axes of the conventional cell.", "The remaining notes are on the crystal's structure and ground state.", "Ho is calculated as trivalent, with its 4f electrons held in the core, so their moment and levels are left out. Its PAW file is pslibrary's, regenerated with an added f projector that was set by agreement with VASP.", "The gap in r²SCAN is typically 20 to 30% too narrow, by our tests."], "caution": "Some of these results are doubtful; see the notes after them.", "values": {"refractive_index_at_long_wavelengths": 2.45, "electronic_permittivity": 6.01, "refractive_index_at_589_nm": 2.61, "refractive_index_at_589_nm_by_polarisation": {"across c": 2.66, "along c": 2.51}, "birefringence_at_long_wavelengths": 0.106, "birefringence_at_589_nm": 0.143, "abbe_number": null, "onset_of_direct_absorption_at_1_per_μm_eV": 3.67, "onset_above_band_gap_eV": 1.28, "onset_of_direct_absorption_at_10_per_μm_eV": 3.69, "direct_absorption_at_589_nm_per_μm": 0, "efficiency_of_an_ideal_solar_cell_0.5_μm_thick_by_direct_absorption_percent": 0.4}, "structure": {"cell": {"a": 4.036, "c": 19.444}, "sites": [["Li", "3a", 0, 0, 0], ["Ho", "3b", 0, 0, 0.5], ["Se", "6c", 0, 0, 0.2501]], "relaxed_in": "r²SCAN", "starting_structure": "a calculated one from the Materials Project"}, "ground_state": {"method": "r²SCAN", "program": "our DFT code", "energy_above_hull_meV_per_atom": 0, "magnetic_order_without_4f_moments": "none"}, "notes_on_the_results": {"notes": ["Every transition is moved up by 0.49 eV, which makes the least direct gap 3.67 eV, as in HSE06. The band gap in HSE06 is 2.38 eV, and without phonons nothing is absorbed between the two.", "The transition across r²SCAN's least direct gap, at the zone-boundary point k = (0, 0.5, 1), is allowed: its Kane energy 2|p|²/m is 2.29 eV, as a mean over polarisations (1.1 across c and 4.6 along c). Another strong transition lies only 0.09 eV higher, and isn't counted.", "Up to 11 eV, the mean ε₂, smoothed, has peaks of 13 at 4.1 eV and 11 at 7.1 eV.", "The mean index rises by 0.1364 from 656 to 486 nm, for an Abbe number of 11.8, which doesn't count, since with phonons the crystal would absorb some of that light across its indirect gap.", "Sunlight (AM1.5G) offers 7.7 mA/cm² above the band gap of 2.38 eV, of which a film 500 nm thick on a mirror, with no reflection at its front, absorbs 0.2 by direct transitions. With only the radiative loss of a perfect absorber with that gap, a film's efficiency would be 0.4%. With so indirect a gap a real film also absorbs with a phonon's help, as silicon does, and could be far more efficient.", "The remaining notes are on the crystal's structure and ground state.", "Learned potentials relaxed some other structures of this formula and put them higher, and DFT didn't calculate them, so one may still be lower."], "on_the_method": {"known_error": "We have no test with 4f electrons held in the core, and in our tests on 54 other crystals with direct gaps over 1.2 eV, it missed the refractive index measured below the gap by 3% on average."}}, "run_times": {"this_property": ["Our DFT code, HSE06 single point with band energies (4 atoms, 108 k-points, bands at 4 k-points): 28 s on 16 vCPUs (AMD EPYC).", "Our DFT code, r²SCAN single point with independent-particle optics, 2 runs (4 atoms, 196 k-points): 5 s (1 k-point for the optics, 14 empty bands) and 54 s (23 empty bands) on 4 vCPUs (AMD EPYC).", "Together these used 11 vCPU-minutes."]}}